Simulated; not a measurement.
{"formula": "Y2Ga2GeSi", "space_group": "Amm2", "property": "relaxed structure and formation energy", "method": {"name": "r²SCAN", "program": "dft", "known_error": "On alloys and other crystals with few anions or none in our tests, it missed measured formation enthalpies by 0.05 eV per atom and volumes by 1.5% on average. Its competing phases and elements may have used any of our builds. Put on one zero, their energies agreed within 0.13 meV per atom in nine of ten, but about one magnetic run in fifty ended in another state."}, "notes": ["A learned potential took the relaxation's first steps, and DFT finished it. No distortion of lower symmetry was looked for, except any that an order of spins or orbitals brings, so the crystal may be unstable against one.", "The hull is built from a list of measured and predicted phases of these elements, in the same method. Most of those were relaxed by a learned potential and then loosely by DFT, which in a few left the potential's cell as it was.", "In our tests the cohesive energies of 22 transition metals missed by 0.4 eV per atom on average, and a compound carries its elements' errors in proportion.", "The states at the Fermi level are averaged over about 0.1 eV.", "A label such as Y1 counts that element's sites, in the structure's order.", "Our list of phases has no other structure of this formula, so none was compared."], "values": {"formation_energy_eV_per_atom": -0.638, "energy_above_hull_meV_per_atom": 98, "cohesive_energy_eV_per_atom": 4.38, "band_gap_eV": 0.0, "states_at_fermi_level_per_eV_per_atom": 0.29, "unenhanced_sommerfeld_coefficient_mJ_per_K2_per_mol_of_atoms": 0.68, "density_g_per_cm3": 5.77, "volume_Å3_per_atom": 20.05, "magnetic_order": "none", "dimensions_of_bonding": 3, "is_polar": true, "nearest_neighbours_Å": {"Ga–Si": 2.69, "Ga–Ge": 2.76, "Y–Si": 2.94, "Y–Ge": 2.95}, "neighbours": {"Y1": "3 Ge (2 at 2.95 and 1 at 3.00 Å), 2 Si at 2.99 Å and 4 Ga at 3.11 Å", "Y2": "3 Si (2 at 2.94 and 1 at 3.01 Å), 2 Ge at 2.99 Å and 6 Ga (4 at 3.14 and 2 at 3.50 Å)", "Ga": "2 Si at 2.69 Å, 2 Ge at 2.76 Å, 2 Ga at 2.82 and 2.95 Å and 5 Y (2 at 3.11, 2 at 3.14 and 1 at 3.50 Å)", "Ge": "4 Ga at 2.76 Å and 5 Y (2 at 2.95, 2 at 2.99 and 1 at 3.00 Å)", "Si": "4 Ga at 2.69 Å and 5 Y (2 at 2.94, 2 at 2.99 and 1 at 3.01 Å)"}, "shortest_distances_of_other_pairs_Å": {"Ge–Si": 3.64, "Y–Y": 3.78}, "lowest_mixture_of_other_formulas": [{"formula": "Y2Ga3Si", "space_group": "Pmm2", "share_of_atoms": 0.667, "formation_energy_eV_per_atom": -0.76, "structure_is_from": "Alexandria"}, {"formula": "Y2Ge3", "space_group": "Fmmm", "share_of_atoms": 0.278, "formation_energy_eV_per_atom": -0.826, "structure_is_from": "our own calculations"}, {"formula": "Si", "share_of_atoms": 0.056}], "energy_above_that_mixture_meV_per_atom": 98}, "structure": {"cell": {"a": 5.777, "b": 4.045, "c": 10.294}, "sites": [["Y", "2a", 0, 0, 0], ["Y", "2b", 0.5, 0, 0.3682], ["Ga", "4c", 0.2557, 0, 0.6798], ["Ge", "2a", 0, 0, 0.2914], ["Si", "2b", 0.5, 0, 0.0759]], "relaxed_in": "r²SCAN", "before_relaxation": {"source": "a calculated one from the Open Quantum Materials Database", "space_group": "Amm2", "cell": {"a": 5.801, "b": 4.082, "c": 10.286}, "sites": [["Y", "2a", 0, 0, 0], ["Y", "2b", 0.5, 0, 0.3715], ["Ga", "4c", 0.2556, 0, 0.6812], ["Ge", "2a", 0, 0, 0.2927], ["Si", "2b", 0.5, 0, 0.0779]]}}, "notes_on_the_results": {"notes": ["The formation energy is relative to hcp Y (ferromagnetic in r²SCAN, unlike the real metal; the moments lower that metal by about 40 meV per Y atom), α-Ga, diamond Ge and diamond Si.", "No lower state came from starting with parallel spins.", "Its electrons could fill whole bands, but these overlap the next by at least 1.53 eV."]}, "run_times": {"relaxation_and_ground_state": ["The learned potential PET-MAD, first guess at the structure, which DFT may not use (6 atoms): 13 s on 4 vCPUs (Intel Xeon).", "r²SCAN single point, 5 runs (6 atoms): from 8 s (300 k-points, light settings) to 32 s (750 k-points) on 4 vCPUs (AMD EPYC), summing to 88 s.", "r²SCAN relaxation (6 atoms, 320 k-points, 7 steps): 28 s on 4 vCPUs (Intel Xeon).", "r²SCAN single point with band energies (6 atoms, 384 k-points, bands at 330 k-points): 7 s on 16 vCPUs (AMD EPYC).", "Together these used 10 vCPU-minutes."]}}